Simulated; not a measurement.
{"formula": "Sr2PtGa4Ge3", "space_group": "P-4m2", "property": "optical response and colour of a metal", "method": {"name": "r²SCAN", "program": "dft", "known_error": "In our tests on 21 metals, its reflectance near 633 nm missed the measured one by 4 percentage points in the median, but by 19 to 28 in copper, TiN and AuAl₂, and in an earlier test by 38 in VN."}, "notes": ["The spectrum is that of independent particles, without local fields or spin–orbit coupling. The free electrons' damping isn't calculated, but taken as 0.1 eV. The transitions between bands are smeared by 0.1 eV, and their lifetimes, which would smooth peaks and dips, are left out.", "A reflectance is a flat surface's at normal incidence, and the colour is that of its mirror reflection in daylight. They and ε are means over polarisations. The film is free-standing and has that mean ε, and the sunlight is AM1.5G. The sphere is far smaller than the wavelength, and a value for a range is a mean over photon energy.", "The lowest plasmon is taken as the first energy at which ε₁ rises through zero with an ε₂ under 2, or under 5 if that zero is sharp. The strongest peak of energy loss can lie far higher. Over 8 eV ε₁ often grazes zero, so the plasmon can be many eV wide, and another zero could have counted. Its energy hasn't been tested against measurement."], "structure": {"cell": {"a": 4.536, "c": 10.283}, "sites": [["Sr", "2g", 0, 0.5, 0.2414], ["Pt", "1a", 0, 0, 0], ["Ga", "1c", 0.5, 0.5, 0.5], ["Ga", "1d", 0, 0, 0.5], ["Ga", "2g", 0, 0.5, 0.8808], ["Ge", "1b", 0.5, 0.5, 0], ["Ge", "2g", 0, 0.5, 0.6294]], "relaxed_in": "r²SCAN", "starting_structure": "a calculated one from the Alexandria database"}, "values": {"unscreened_plasma_energy_of_free_electrons_eV": 4.06, "least_unscreened_plasma_energy_over_polarisations_eV": 1.55, "polarisation_of_plasmon_and_onset": "across c", "lowest_plasmon_eV": 13.37, "interband_onset_eV": null, "reflectance_percent": {"450 nm": 56, "550 nm": 59, "633 nm": 59, "650 nm": 58}, "permittivity_at_633_nm": {"ε1": -1.8, "ε2": 25}, "interband_ε2": {"0.5 eV": 72, "0.75 eV": 35, "1 eV": 27, "1.25 eV": 29, "1.5 eV": 24, "2 eV": 25, "3 eV": 16, "5 eV": 7.6}, "plasmonic_quality_−ε1/ε2_at_633_nm": 0.07, "colour_CIELAB": {"L*": 81, "a*": 1, "b*": 3, "C*": 3}, "sunlight_absorbed_by_an_opaque_piece_percent": 38, "daylight_through_a_10_nm_film_percent": 22, "width_of_hyperbolic_range_eV": 0.06, "absorption_of_a_small_sphere_in_water_um2_per_um3": {"400 to 700 nm": 14, "700 to 1350 nm": 4.5}, "mean_interband_ε2_from_800_to_2500_nm": 32}, "ground_state": {"method": "r²SCAN", "program": "dft", "energy_above_hull_meV_per_atom": 87, "magnetic_order": "none"}, "notes_on_the_results": {"notes": ["The free electrons' plasma energy is 4.06 eV (4.9 across c and 1.6 along c). The plasmon is given for light polarised across c, where the crystal conducts best. With the transitions between bands, the lowest plasmon lies at 13.37 eV, where that polarisation's ε₁ rises through zero and ε₂, with the free electrons' part, is 0.41.", "For light polarised across c, the ε₂ of the transitions between bands is already over 1 at 0.3 eV, the lowest energy that is looked at, so no onset is given. A clear window, in which it stays under 1 just above the plasmon, is looked for only where the plasmon lies under 5 eV.", "At 633 nm, by axis, ε is −6.1 + 26i across c and 6.7 + 25i along c. Depending on the polarisation, it reflects 62% across c and 54% along c, a contrast of 9 points by the unrounded values.", "The absorption of a small sphere of it in water has no strong, clear peak between 0.5 and 5 eV, but rises to 69 μm² per μm³ by 5 eV. The sphere's plasmon needs ε₁ near −3.5 and a small ε₂.", "From 0.83 eV to 0.89 eV the crystal is hyperbolic: ε₁ is negative for one polarisation and positive for another, and in both larger in size than ε₂. The loss matters least at 0.85 eV, where ε is −41 + 38i across c and 19 + 17i along c. Its lower end is set by the positive ε₁, and just beyond it ε is 17 + 17i along c. Its upper end is set by the negative ε₁, and just beyond it ε is −34 + 34i across c."]}, "run_times": {"this_property": ["r²SCAN single point with independent-particle optics (10 atoms, 294 k-points, 147-point k-mesh for the optics, 143 bands, k·p interpolation between the k-points): 2.0 min on 4 vCPUs (AMD EPYC)."]}}